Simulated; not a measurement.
{"formula": "Cs2Na(NH2)3", "space_group": "P4_2/m", "property": "electric field gradients and quadrupole couplings", "method": {"name": "r²SCAN", "program": "dft", "known_error": "In our tests on 74 crystals, 83 quadrupole couplings of various elements lay typically 10% from the measured ones, and within 25% four times in five, though small ones can be far off."}, "notes": ["The gradients are for atoms at rest. Vzz is the tensor's principal value of largest size. A coupling is the size of eQVzz/h, for the isotope's tabulated quadrupole moment Q (Stone, IAEA, INDC(NDS)-0833, 2021). A site's number counts its element's sites in the structure's order.", "Our tests had no ²H, and no ¹⁴N in a molecule. Where water or a CH₃, NH₃ or NH₄ group turns, a measured coupling is an average, and can be far smaller.", "The remaining notes are on the crystal's structure and ground state.", "The gap in r²SCAN is typically 20 to 30% too narrow, by our tests."], "values": {"sites": {"Cs1": {"Vzz_1e21_V_per_m2": -12.3, "asymmetry": 0.41, "isotope": "133Cs", "quadrupole_coupling_size_MHz": 1.02, "highest_NQR_line_MHz": 0.215}, "Cs2": {"Vzz_1e21_V_per_m2": 8.67, "asymmetry": 0.0, "isotope": "133Cs", "quadrupole_coupling_size_MHz": 0.719, "highest_NQR_line_MHz": 0.154}, "Cs3": {"Vzz_1e21_V_per_m2": -3.46, "asymmetry": 0.53, "isotope": "133Cs", "quadrupole_coupling_size_MHz": 0.287, "highest_NQR_line_MHz": 0.06}, "Na": {"Vzz_1e21_V_per_m2": 0.68, "asymmetry": 0.63, "Vzz_axis": "at right angles to c", "isotope": "23Na", "quadrupole_coupling_size_MHz": 1.7, "highest_NQR_line_MHz": 0.905}, "N1": {"Vzz_1e21_V_per_m2": -7.82, "asymmetry": 0.77, "isotope": "14N", "quadrupole_coupling_size_MHz": 3.86, "highest_NQR_line_MHz": 3.64}, "N2": {"Vzz_1e21_V_per_m2": -8.16, "asymmetry": 0.74, "isotope": "14N", "quadrupole_coupling_size_MHz": 4.03, "highest_NQR_line_MHz": 3.77}, "H1": {"Vzz_1e21_V_per_m2": 3.81, "asymmetry": 0.12, "isotope": "2H", "quadrupole_coupling_size_MHz": 0.263, "highest_NQR_line_MHz": 0.205}, "H2": {"Vzz_1e21_V_per_m2": 3.84, "asymmetry": 0.13, "isotope": "2H", "quadrupole_coupling_size_MHz": 0.265, "highest_NQR_line_MHz": 0.208}, "H3": {"Vzz_1e21_V_per_m2": 3.81, "asymmetry": 0.12, "isotope": "2H", "quadrupole_coupling_size_MHz": 0.263, "highest_NQR_line_MHz": 0.206}}}, "structure": {"cell": {"a": 7.708, "c": 13.255}, "sites": [["Cs", "2a", 0, 0, 0], ["Cs", "2f", 0.5, 0.5, 0.25], ["Cs", "4i", 0, 0.5, 0.1564], ["Na", "4j", 0.3682, 0.3398, 0], ["N", "4j", 0.2989, 0.6469, 0], ["N", "8k", 0.1961, 0.7221, 0.3491], ["H", "8k", 0.0817, 0.6615, 0.3669], ["H", "8k", 0.1567, 0.8125, 0.2974], ["H", "8k", 0.2698, 0.3089, 0.44]], "relaxed_in": "r²SCAN", "starting_structure": "a guess, made by putting other elements into another crystal's structure, and relaxing or resizing it with learned potentials"}, "ground_state": {"method": "r²SCAN", "program": "dft", "energy_above_hull_meV_per_atom": 0, "magnetic_order": "none"}, "run_times": {"this_property": ["r²SCAN single point with electric field gradients (48 atoms, 75 k-points): 10 s on 16 vCPUs (Intel Xeon)."]}}